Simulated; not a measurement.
{"formula": "Sc2IrPd", "space_group": "Fm-3m", "property": "plasma frequency and Fermi velocity", "method": {"name": "r²SCAN", "program": "The DFT code and BoltzTraP2 26.3.1", "known_error": "In our tests on 28 metals, its plasma frequencies missed the measured ones by 13% in the median and were mostly too high, most of all in the magnets Fe and FeSn, at 1.7 and 2.6 times the measured."}, "notes": ["BoltzTraP2 interpolated the bands from 624 irreducible k-points. The sums over the Fermi surface are at 300 K, without spin–orbit coupling. The plasma frequency is Drude's, unscreened. All electrons are taken to have one mean free path λ, which isn't calculated. Correlations that make electrons heavier are left out."], "values": {"plasma_frequency_eV": 5.82, "rms_fermi_velocity_1e5_m_per_s": 6.79, "resistivity_times_mean_free_path_1e-16_ohm_m2": 10.1}, "structure": {"cell": {"a": 6.498}, "sites": [["Sc", "8c", 0.25, 0.25, 0.25], ["Ir", "4a", 0, 0, 0], ["Pd", "4b", 0.5, 0.5, 0.5]], "relaxed_in": "r²SCAN", "starting_structure": "a calculated one from the Alexandria database"}, "ground_state": {"method": "r²SCAN", "program": "dft", "energy_above_hull_meV_per_atom": 0, "magnetic_order": "none"}, "notes_on_the_results": {"notes": ["On their own k-mesh, these sums have 0.48 states per eV and atom at the Fermi level."]}, "run_times": {"this_property": ["r²SCAN single point with band energies, 7 runs (4 atoms, 9×9×9 k-mesh): from 9 s (bands at 45 k-points) to 12 s (bands at 624 k-points) on 4 vCPUs (AMD EPYC), summing to 69 s.", "BoltzTraP2, band interpolation and Boltzmann transport, 4 runs (4 atoms, 3 bands): from 7 s (104 irreducible k-points) to 14 s (624 irreducible k-points) on 4 vCPUs (AMD EPYC), summing to 39 s.", "Together these used 7.2 vCPU-minutes."]}}